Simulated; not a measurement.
{"formula": "CuCrP2S6", "space_group": "P2_1/c", "property": "phonon spectrum", "method": {"name": "harmonic phonons by finite displacements in r²SCAN+rVV10", "program": "The DFT code for the forces and phonopy 4.13 for the interpolation, with our own scripts for the force constants and sums", "known_error": "In our tests of r²SCAN on magnetic insulators, mostly with a U, the highest optical frequency at Γ, without any longitudinal shift, was typically 1% from the measured one and at worst 35% (17 crystals), and the entropy, which lacks the spins' part, up to 22% too low (4)."}, "notes": ["The force constants are from frozen waves at 8 distinct wavevectors, on a superlattice that is at least 11 Å across.", "The LO–TO splitting is from Born charges and ε∞ found by perturbation theory with PBEsol+U, on the crystal as relaxed in PBEsol+U, with a U of 2.8 eV on Cr, so the longitudinal modes and the highest frequency are less sure than the rest.", "The optical frequencies at Γ are without the shift of the longitudinal modes.", "The sums over the modes are given whether or not the crystal survives to each temperature, and leave out anharmonicity, thermal expansion and the spins' part.", "An instability between the calculated wavevectors could be missed, as could a weak one to a uniform strain.", "The Debye temperature is that of a Debye spectrum with the same mean frequency, and can lie far from the usual one, which rests on the sound waves.", "The dispersion's lines are in the reciprocal axes of the conventional cell, and run from Γ up to the wave that doubles the primitive cell. A point with * is interpolated, which is least sure for the lowest branches, and can make a real mode imaginary. At ζ = 0 the longitudinal modes have their shift for that direction. Only the lowest and the highest modes are listed, and … stands for the rest.", "Wavevectors q are in the reciprocal axes of the conventional cell.", "The remaining notes are on the crystal's structure and ground state.", "A measured crystal that otherwise matches it is reported with a distortion to a lower symmetry, which the calculated one lacks.", "Without a U, the gap in r²SCAN+rVV10 of a compound with moments on an open d shell can be several times too narrow.", "r²SCAN+rVV10 can choose the wrong magnetic order, or give one to a crystal that really has none."], "caution": "Some of these results are doubtful; see the notes after them.", "values": {"has_imaginary_modes": false, "highest_frequency_cm-1": 619, "optical_frequencies_at_gamma_cm-1": [28, 29, 43, 48, 50, 55, 70, 78, 86, 86, 89, 89, 90, 96, 99, 107, 110, 114, 117, 122, 126, 136, 138, 143, 143, 145, 146, 151, 151, 151, 153, 164, 167, 168, 169, 176, 177, 190, 191, 194, 196, 198, 200, 201, 202, 219, 220, 220, 221, 224, 227, 229, 233, 237, 239, 239, 244, 247, 248, 249, 250, 257, 258, 261, 262, 273, 273, 274, 275, 284, 285, 297, 299, 302, 308, 326, 326, 326, 326, 341, 341, 342, 342, 344, 345, 345, 349, 349, 352, 375, 375, 376, 376, 431, 434, 437, 437, 513, 515, 519, 522, 535, 536, 537, 537, 568, 570, 574, 577, 589, 589, 590, 590, 596, 599, 608, 612], "highest_longitudinal_frequency_at_gamma_cm-1": 614, "frequencies_at_zone_boundary_cm-1": {"q = (0, 0, 1/2)": [19, 19, 21, 21, 36, 36, 49, 49, 64, 64, 78, 78, 87, 87, 90, 90, 98, 98, 108, 108, 116, 116, 125, 125, 137, 137, 143, 143, 146, 146, 151, 151, 153, 153, 167, 167, 168, 168, 176, 176, 190, 190, 196, 196, 199, 199, 201, 201, 220, 220, 220, 220, 227, 227, 229, 229, 238, 238, 242, 242, 248, 248, 249, 249, 259, 259, 260, 260, 272, 272, 275, 275, 284, 284, 298, 298, 305, 305, 326, 326, 326, 326, 341, 341, 342, 342, 345, 345, 349, 349, 351, 351, 375, 375, 376, 376, 434, 434, 437, 437, 514, 514, 521, 521, 536, 536, 537, 537, 569, 569, 576, 576, 589, 589, 590, 590, 597, 597, 610, 610], "q = (0, 1/2, 0)": [35, 35, 44, 44, 56, 56, 58, 58, 63, 63, 76, 76, 93, 93, 95, 95, 107, 107, 108, 108, 119, 119, 122, 122, 131, 131, 134, 134, 139, 139, 140, 140, 158, 158, 160, 160, 178, 178, 179, 179, 192, 192, 195, 195, 198, 198, 199, 199, 219, 219, 221, 221, 227, 227, 229, 229, 235, 235, 239, 239, 248, 248, 249, 249, 262, 262, 262, 262, 270, 270, 271, 271, 295, 295, 297, 297, 318, 318, 320, 320, 328, 328, 332, 332, 343, 343, 344, 344, 347, 347, 348, 348, 376, 376, 377, 377, 434, 434, 436, 436, 517, 517, 519, 519, 537, 537, 539, 539, 572, 572, 575, 575, 589, 589, 590, 590, 604, 604, 609, 609], "q = (0, 1/2, 1/2)": [41, 41, 42, 42, 60, 60, 61, 61, 65, 65, 67, 67, 94, 94, 95, 95, 107, 107, 108, 108, 120, 120, 121, 121, 131, 131, 133, 133, 139, 139, 141, 141, 158, 158, 160, 160, 178, 178, 179, 179, 192, 192, 195, 195, 198, 198, 199, 199, 220, 220, 221, 221, 228, 228, 229, 229, 237, 237, 237, 237, 248, 248, 248, 248, 262, 262, 262, 262, 270, 270, 271, 271, 295, 295, 297, 297, 319, 319, 319, 319, 330, 330, 331, 331, 343, 343, 343, 343, 347, 347, 348, 348, 376, 376, 376, 376, 435, 435, 435, 435, 517, 517, 519, 519, 537, 537, 538, 538, 573, 573, 574, 574, 589, 589, 590, 590, 605, 605, 606, 606], "q = (1/2, 0, 0)": [47, 48, 48, 50, 72, 76, 79, 79, 84, 86, 94, 95, 102, 102, 106, 106, 108, 110, 113, 115, 119, 120, 128, 130, 133, 137, 138, 139, 139, 140, 148, 150, 153, 155, 160, 162, 168, 169, 170, 172, 177, 178, 187, 188, 192, 194, 198, 200, 220, 221, 221, 225, 228, 228, 230, 234, 237, 237, 239, 241, 244, 247, 254, 256, 261, 261, 268, 270, 272, 274, 274, 277, 292, 295, 299, 301, 308, 309, 316, 318, 326, 327, 330, 330, 332, 333, 338, 338, 344, 345, 350, 351, 374, 374, 375, 376, 436, 437, 439, 440, 515, 518, 524, 526, 538, 539, 550, 551, 571, 571, 572, 574, 591, 593, 594, 594, 601, 603, 618, 619], "q = (1/2, 0, 1/2)": [47, 47, 49, 49, 72, 72, 80, 80, 85, 85, 95, 95, 101, 101, 106, 106, 110, 110, 114, 114, 119, 119, 129, 129, 135, 135, 138, 138, 139, 139, 149, 149, 153, 153, 161, 161, 169, 169, 172, 172, 177, 177, 188, 188, 194, 194, 200, 200, 221, 221, 224, 224, 229, 229, 231, 231, 237, 237, 240, 240, 245, 245, 255, 255, 261, 261, 269, 269, 273, 273, 276, 276, 293, 293, 300, 300, 308, 308, 317, 317, 326, 326, 330, 330, 333, 333, 338, 338, 344, 344, 350, 350, 374, 374, 376, 376, 437, 437, 440, 440, 517, 517, 525, 525, 538, 538, 551, 551, 570, 570, 574, 574, 592, 592, 594, 594, 602, 602, 619, 619], "q = (1/2, 1/2, 0)": [48, 48, 49, 49, 74, 74, 78, 78, 92, 92, 94, 94, 105, 105, 106, 106, 112, 112, 113, 113, 123, 123, 124, 124, 133, 133, 134, 134, 149, 149, 150, 150, 164, 164, 166, 166, 168, 168, 168, 168, 177, 177, 178, 178, 194, 194, 195, 195, 228, 228, 229, 229, 232, 232, 233, 233, 237, 237, 240, 240, 241, 241, 243, 243, 261, 261, 263, 263, 272, 272, 277, 277, 294, 294, 299, 299, 313, 313, 315, 315, 327, 327, 327, 327, 335, 335, 335, 335, 347, 347, 347, 347, 375, 375, 376, 376, 437, 437, 438, 438, 519, 519, 522, 522, 543, 543, 544, 544, 571, 571, 572, 572, 592, 592, 594, 594, 610, 610, 612, 612], "q = (1/2, 1/2, 1/2)": [48, 48, 48, 48, 76, 76, 76, 76, 93, 93, 94, 94, 105, 105, 106, 106, 112, 112, 113, 113, 123, 123, 124, 124, 133, 133, 134, 134, 149, 149, 150, 150, 162, 162, 167, 167, 168, 168, 170, 170, 175, 175, 179, 179, 195, 195, 195, 195, 228, 228, 229, 229, 232, 232, 233, 233, 236, 236, 240, 240, 241, 241, 243, 243, 262, 262, 262, 262, 272, 272, 277, 277, 295, 295, 298, 298, 314, 314, 314, 314, 327, 327, 327, 327, 335, 335, 335, 335, 347, 347, 347, 347, 375, 375, 377, 377, 437, 437, 438, 438, 519, 519, 522, 522, 543, 543, 544, 544, 570, 570, 574, 574, 592, 592, 593, 593, 609, 609, 612, 612]}, "dispersion_cm-1": {"(ζ, 0, 0)": {"ζ = 0": [0, 0, 0, 28, 29, 43, 48, 50, 55, 70, 77, 86, 86, 89, 89, 90, 96, "…", 590, 596, 599, 612, 614], "ζ = 1/4*": [31, 43, 49, 50, 51, 56, 60, 74, 81, 82, 85, 90, 93, 94, 98, "…", 592, 599, 601, 615, 616], "ζ = 1/2": [47, 48, 48, 50, 72, 76, 79, 79, 84, 86, 94, 95, 102, 102, 106, "…", 594, 601, 603, 618, 619]}, "(0, ζ, 0)": {"ζ = 0": [0, 0, 0, 28, 29, 43, 48, 50, 55, 70, 77, 86, 86, 89, 89, 90, 96, "…", 590, 599, 604, 608, 612], "ζ = 1/4*": [16, 30, 41, 43, 46, 48, 51, 55, 58, 66, 75, 77, 81, 85, 97, "…", 590, 600, 605, 607, 611], "ζ = 1/2": [35, 35, 44, 44, 56, 56, 58, 58, 63, 63, 76, 76, 93, 93, 95, 95, 107, 107, 108, 108, 119, 119, 122, 122, 131, 131, 134, 134, 139, 139, "…", 575, 575, 589, 589, 590, 590, 604, 604, 609, 609]}, "(0, 0, ζ)": {"ζ = 0": [0, 0, 0, 28, 29, 43, 48, 50, 56, 70, 77, 86, 86, 89, 89, 90, 96, "…", 590, 596, 599, 608, 612], "ζ = 1/4*": [11, 11, 22, 26, 27, 42, 49, 50, 58, 72, 73, 84, 86, 88, 89, "…", 590, 596, 598, 609, 612], "ζ = 1/2": [19, 19, 21, 21, 36, 36, 49, 49, 64, 64, 78, 78, 87, 87, 90, 90, 98, 98, 108, 108, 116, 116, 125, 125, 137, 137, 143, 143, 146, 146, "…", 576, 576, 589, 589, 590, 590, 597, 597, 610, 610]}}, "density_of_states": {"bin_width_cm-1": 40, "percent_of_modes": [1, 7, 9, 11, 11, 10, 11, 6, 11, 3, 3, 0, 2, 5, 7, 3]}, "mean_frequency_cm-1": 275, "mean_frequency_by_element_cm-1": {"Cu": 130, "Cr": 221, "P": 409, "S": 264}, "debye_temperature_of_the_mean_frequency_K": 528, "widest_gap_cm-1": 73, "branch_groups": [{"branches": 48, "range_cm-1": [0, 203], "kinetic_energy_percent": {"S": 57, "Cu": 20, "Cr": 12, "P": 11}}, {"branches": 44, "range_cm-1": [218, 354], "kinetic_energy_percent": {"S": 72, "Cr": 13}}, {"branches": 4, "range_cm-1": [372, 377], "kinetic_energy_percent": {"S": 86, "P": 11}}, {"branches": 4, "range_cm-1": [431, 440], "kinetic_energy_percent": {"S": 72, "P": 26}}, {"branches": 4, "range_cm-1": [513, 526], "kinetic_energy_percent": {"P": 63, "S": 37}}, {"branches": 4, "range_cm-1": [535, 551], "kinetic_energy_percent": {"P": 64, "S": 35}}, {"branches": 4, "range_cm-1": [568, 577], "kinetic_energy_percent": {"P": 68, "S": 32}}, {"branches": 8, "range_cm-1": [588, 619], "kinetic_energy_percent": {"P": 67, "S": 33}}], "zero_point_energy_meV_per_atom": 51.2, "vibrational_free_energy_meV_per_atom": {"50 K": 51, "100 K": 48, "200 K": 36, "298 K": 14, "600 K": -91, "1000 K": -288}, "vibrational_entropy_J_per_K_mol_atoms": {"50 K": 2.3, "100 K": 7.3, "200 K": 17.2, "298 K": 25.0, "600 K": 40.8, "1000 K": 53.2}, "isochoric_heat_capacity_J_per_K_mol_atoms": {"50 K": 4.4, "100 K": 10.6, "200 K": 17.9, "298 K": 21.0, "600 K": 23.8, "1000 K": 24.5}, "isochoric_specific_heat_at_298_K_J_per_g_K": 0.568, "mean_on_site_force_constant_N_per_m": {"Cu": 98, "Cr": 173, "P": 370, "S": 167}, "rms_displacement_along_one_axis_at_298_K_Å": {"Cu": 0.153, "Cr": 0.088, "P": 0.088, "S": 0.101}, "rms_displacement_along_one_axis_at_0_K_Å": {"Cu": 0.057, "Cr": 0.044, "P": 0.046, "S": 0.053}, "rms_displacement_by_axis_at_298_K_Å": {"Cu": {"a": 0.098, "b": 0.097, "c": 0.218}, "Cr": {"a": 0.079, "b": 0.079, "c": 0.102}, "P": {"a": 0.08, "b": 0.08, "c": 0.1}, "S": {"a": 0.092, "b": 0.093, "c": 0.116}}}, "structure": {"cell": {"a": 5.936, "b": 10.295, "c": 13.448, "beta": 106.62}, "sites": [["Cu", "4e", 0.179, 0.2517, 0.1394], ["Cr", "4e", 0.2514, 0.585, 0.2492], ["P", "4e", 0.2057, 0.5859, 0.6678], ["P", "4e", 0.3115, 0.5787, 0.836], ["S", "4e", -0.0033, 0.0605, 0.6223], ["S", "4e", 0.0224, 0.571, 0.3744], ["S", "4e", 0.0228, 0.7476, 0.1299], ["S", "4e", 0.4667, 0.7417, 0.3802], ["S", "4e", 0.4857, 0.5806, 0.1266], ["S", "4e", 0.4903, 0.072, 0.8695]], "relaxed_in": "r²SCAN+rVV10", "starting_structure": "a calculated one from the Materials Project"}, "ground_state": {"method": "r²SCAN+rVV10", "program": "dft", "energy_above_hull_meV_per_atom": 0, "magnetic_order": "antiferromagnetic", "kind_of_order_is_decided_in_this_method": false}, "notes_on_the_results": {"notes": ["The zone's boundary is listed only where a wave doubles the cell. The softest mode there has 51% of its kinetic energy on S, 18% on Cu, 16% on P and 14% on Cr.", "The displacements are rough, since they rest on long waves that slide layers, chains or molecules past one another.", "The forces are those of its calculated antiferromagnetic order at 0 K.", "The remaining notes are on the crystal's structure and ground state.", "The magnetic order is undecided, since the lowest states are too close to rank with confidence.", "The gap depends on the order: in r²SCAN+rVV10 and on the same k-points, another state, with a net moment of 3.0 μB per formula unit, has a gap that is 0.08 eV narrower."]}, "run_times": {"this_property": ["r²SCAN+rVV10 single point, 271 runs (spin-polarised): from 31 s (40 atoms, 32 k-points) to 6.8 min (80 atoms, 16 k-points) on 16 vCPUs, summing to 11 h.", "PBEsol+U single point (40 atoms, 16 k-points, spin-polarised): 11 s on 16 vCPUs (AMD EPYC).", "PBEsol+U relaxation, 2 runs (40 atoms, spin-polarised): 26 s (16 k-points, 9 steps) and 30 s (48 k-points, 2 steps) on 16 vCPUs (AMD EPYC).", "PBEsol+U single point with band energies, 3 runs (40 atoms, 48 k-points, spin-polarised): from 55 s (bands at 32 k-points) to 2.6 min (bands at 20 k-points) on 16 vCPUs, summing to 6.0 min.", "PBEsol+U DFPT permittivity and Born charges with their ground state (40 atoms, 36 k-points, further k-points of its own for the field's response, spin-polarised): 5.3 min on 16 vCPUs (AMD EPYC).", "phonopy, phonon spectrum and thermal properties from given force constants (40 atoms): 10 s on 4 vCPUs (AMD EPYC).", "phonopy, phonon density of states from given force constants (40 atoms): 4 s on 4 vCPUs (AMD EPYC).", "phonopy, phonon dispersion from given force constants (40 atoms): 2 s on 4 vCPUs (AMD EPYC).", "Together these used 176 vCPU-hours."]}}